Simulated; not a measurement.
{"formula": "Ca2Cu2Al3", "space_group": "C2/m", "property": "orbital make-up of the electronic states", "method": {"name": "r²SCAN, with Löwdin's projections of the states", "program": "our DFT code", "known_error": "In our tests on 61 crystals, our DFT code and VASP agreed within 0.05 eV on a centre and 1 point on a share nine times in ten, but another choice of orbitals often changes a share by 10 to 60% of itself, and typically moves a centre by 0.1 eV, or by 0.3 for an early metal's d and 0.7 for a metal's p."}, "notes": ["Our DFT code projects the states on free atoms' orbitals, made orthogonal by Löwdin's method, and our own script averages over energy, so counts and shares are approximate.", "A shell's centre is the mean energy of the middle 80% of its filled states, over all its element's atoms, and its marks are the means around their 10% and 90% points. Its count includes its share of the bonds, so a formally empty shell has one too.", "Energies are from the Fermi level, and states are counted down to −12 eV, or −17 for Al 3p. A shell may have gaps between its marks, so its centre is a mean and needn't be a level. Weight in a distant band can pull a mark far out, and the centre too.", "Densities of states are of both spins, and are converged to about 5%, except beside narrow peaks and in dips. Those at the Fermi level are averaged over about 0.1 eV, so beside a steep edge they take in its tail.", "The rest of the states lies in shells that aren't named, such as most elements' outer s, or in no orbital, as between the atoms. Most metals' empty p shells aren't projected on, so their neighbours' counts and shares take in part of that weight.", "The empty d shell of Ca is projected on for the shares, and not for the counts.", "The d shell of Ca is wide enough to take in part of the neighbours' states, so its weight at the Fermi level can be too high."], "structure": {"cell": {"a": 10.71, "b": 4.137, "c": 7.231, "beta": 121.03}, "sites": [["Ca", "4i", 0.3623, 0, 0.2297], ["Cu", "4i", 0.3735, 0, 0.7982], ["Al", "2a", 0, 0, 0], ["Al", "4i", 0.1491, 0, 0.4351]], "relaxed_in": "r²SCAN", "starting_structure": "a calculated one from the Alexandria database"}, "values": {"filled_shells": {"Cu 3d": {"electrons_per_atom": 9.7, "centre_eV": -3.71, "lower_mark_eV": -4.4, "upper_mark_eV": -3.0}, "Al 3p": {"electrons_per_atom": 2.8, "centre_eV": -2.83, "lower_mark_eV": -6.4, "upper_mark_eV": -0.5}}, "states_at_the_fermi_level_per_eV_per_atom": 0.4, "mean_states_per_eV_per_atom_in_ranges_from_the_fermi_level": {"−1.5 to 0 eV": 0.4, "−0.3 to 0 eV": 0.42, "0 to 0.3 eV": 0.37, "0 to 1.5 eV": 0.45}, "shares_at_the_fermi_level_percent": {"Al 3p": 43, "Ca 3d": 32, "Cu 3d": 7, "the rest": 19}, "states_at_the_fermi_level_per_eV_per_atom_of_its_element": {"Ca 3d": 0.45, "Cu 3d": 0.094, "Al 3p": 0.4}}, "ground_state": {"method": "r²SCAN", "program": "our DFT code", "energy_above_hull_meV_per_atom": 16, "magnetic_order": "none"}, "notes_on_the_results": {"notes": ["Within 1.5 eV of the Fermi level the density of states, per eV and atom and averaged over about 0.1 eV, is highest (0.54) at the upper end of that range. Within 1.5 eV of the Fermi level it is lowest (0.35) at −1.40 eV."]}, "run_times": {"this_property": ["Our DFT code, r²SCAN single point with density of states, 2 runs (7 atoms, 10×10×10 k-mesh, 18×18×18 k-mesh for the density of states): 40 to 50 s each on 16 vCPUs (AMD EPYC).", "Of these, the runs added for the analysis of the shells (methods run: r²SCAN) used 13 vCPU-minutes.", "Of these, the runs added for the analysis of the Fermi level (methods run: r²SCAN) used 11 vCPU-minutes.", "A calculation may also rest on runs that weren't added for it."]}}